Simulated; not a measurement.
{"material": "amorphous SiO₂/largely crystalline HfO₂ with an oxide layer of 75% Ge and 25% Ca", "family": "dipole layers between amorphous silica and largely crystalline hafnia", "design": {"dopant": "Ge", "codopant": "Ca", "share": 25}, "added_cations_1e14_per_cm2": {"Ca": 1.81, "Ge": 5.44}, "method": "Learned potentials made this structure. NEP89 quenched the two films, and PET-MAD relaxed them, and then, with every mass set to 25 u, melted the middle of the stack at 5000 K, held it at 3200 K for 4.5 ps, cooled it to 1400 K in 9 ps and then to 100 K, and relaxed it. r²SCAN at 500 eV (PAW, Γ point, dipole correction) then relaxed it for up to 12 steps, towards 0.12 eV/Å. Atoms tagged 0 stayed where the potentials put them, and those tagged 2 moved as one body. The undoped stacks' and crystalline oxides' values were calculated beforehand in the DFT code, with the same PAW files. A threshold shift is the vacuum step of a blank, which is the same stack with a layer of HfO₂, less this stack's.", "check_against_measurements": "This method missed its check: for six elements, differences between mean shifts were 0.32 V off, where 0.25 was allowed and predicting no change gives 0.44. That supports a large change's direction, and not its size. The other quantities are unchecked. No measured shift was compared for Ca. No measured shift was compared for Ge.", "limits": "There is no silicon channel, gate metal or fixed charge, and the layer was put at the interface by hand. The potentials have no explicit long-range electrostatics. PET-MAD's energies favour large dipoles more than r²SCAN's do, so it probably exaggerates differences between layers. The slab's free faces can set its gap. The melt's height is fixed by an assumed volume for each oxide, which the added thickness mostly repeats.", "note": "This is one small glass. Its step scatters from glass to glass by 0.6 to 1.2 V, depending on the layer, so only the mean of many is a prediction. A state's shares are as the DFT code divides it among the atoms, and another division would give other shares.", "zero_of_the_shifts": "The blank only adds HfO₂ to HfO₂, which should shift nothing, yet its vacuum step lies 0.26 ± 0.05 V from that of the stack with no layer, for an unknown cause. So the zero of these shifts is unsure by about that much, and those from the blank were mostly more negative than the measured ones. This layer's mean shift is negative from the blank and positive from the stack with no layer, so the calculation doesn't show which way it moves a threshold.", "threshold_shift_of_all_cells_V": {"mean": -0.26, "standard_error": 0.087, "cells": 128, "mean_from_the_stack_with_no_layer": 0.005}, "r2SCAN": {"vacuum_step_hafnia_less_silica_eV": -0.483, "slab_gap_eV": 4.089, "highest_filled_state_shares": {"Si": 0.01, "O": 0.96, "Hf": 0.02, "Ge": 0.01, "Ca": 0.0}, "lowest_empty_state_shares": {"Si": 0.1, "O": 0.63, "Hf": 0.06, "Ge": 0.12, "Ca": 0.09}, "threshold_shift_V": -1.492, "largest_force_left_eV_per_angstrom": 0.088, "dopants": {"Ca": {"effective_coordination_number": 4.47, "oxygen_bond_angstrom": 2.333, "share_of_its_oxygens_on_Si": 0.6, "share_of_its_oxygens_on_Hf": 0.5}, "Ge": {"effective_coordination_number": 4.37, "oxygen_bond_angstrom": 1.781, "share_of_its_oxygens_on_Si": 0.43, "share_of_its_oxygens_on_Hf": 0.43}}, "Si_O_Si_bridges": 41, "oxygens_on_one_Si": 14, "O_O_bonds": 0}, "structure_from_the_learned_potentials": {"cell_angstrom": [10.5, 10.5, 29.0], "elements": "Si Si O O O Si O Si Si O O Si O O Si O O O O O O Si O O Si Si Si Si O O O Si O O O O Si O Si O O O O O Si O O O Si O O Si O Si O O Si O O O Si O Si O O O O O Si O Si O O O O Hf O Hf O Hf O O Hf O Hf Hf O O Hf O O O Hf O Hf O Hf O O O Hf O Hf O Hf Hf O Hf O O O O O O O O O O O O Hf O O O O Hf Hf O O Hf O O O Hf Hf Hf O Hf O O Hf O O O Ge Ca O O Ca O O O O O O O O Ge O O O Ge O Ge Ge Ge", "tags": "0110110001000111101101101011110110011101111111001001001110100000110001002121111122221222211212122111112211122121112121212212121212222122211122111111111111111111111111", "positions_angstrom": [[5.265, 9.789, 6.2], [7.521, 5.801, 9.213], [2.817, 4.287, 12.242], [4.364, 3.748, 6.605], [8.649, 5.492, 10.352], [6.374, 4.732, 13.485], [2.082, 4.79, 7.255], [4.171, 7.804, 8.213], [0.012, 1.104, 6.927], [3.158, 9.613, 11.903], [4.382, 6.175, 7.932], [0.307, 8.926, 5.935], [2.952, 1.602, 7.41], [1.115, 0.729, 12.048], [9.377, 8.45, 11.362], [0.175, 2.412, 13.674], [7.697, 4.057, 12.848], [5.263, 8.869, 7.577], [8.428, 1.574, 12.588], [9.331, 10.013, 11.774], [6.665, 4.502, 8.725], [3.72, 8.234, 11.321], [1.791, 2.935, 9.146], [0.81, 10.486, 6.038], [5.181, 2.03, 17.415], [8.231, 9.89, 6.172], [1.95, 5.641, 12.08], [6.458, 7.219, 11.543], [5.136, 3.681, 13.285], [3.9, 9.694, 14.63], [0.596, 0.721, 8.425], [10.437, 3.066, 15.143], [9.663, 3.341, 11.114], [3.448, 6.298, 5.564], [4.139, 8.991, 5.274], [7.786, 8.1, 11.774], [2.617, 0.599, 11.564], [7.127, 2.614, 10.61], [2.056, 1.378, 8.743], [2.966, 6.893, 11.803], [9.398, 8.259, 9.746], [5.403, 6.189, 17.72], [6.443, 6.749, 9.991], [1.614, 0.028, 15.898], [10.074, 4.682, 10.299], [3.668, 1.765, 12.102], [1.498, 8.148, 5.144], [10.365, 4.466, 8.732], [8.246, 2.963, 11.798], [6.758, 9.815, 5.513], [2.825, 8.132, 7.355], [5.993, 3.327, 9.648], [8.307, 6.558, 8.024], [2.994, 7.885, 5.747], [3.833, 8.163, 9.723], [2.778, 0.624, 9.939], [4.094, 3.348, 12.065], [8.932, 0.849, 6.564], [10.471, 7.559, 12.094], [9.318, 9.075, 5.246], [3.603, 5.219, 6.825], [0.397, 2.699, 6.816], [4.455, 2.186, 7.211], [5.073, 0.924, 6.374], [4.832, 3.787, 10.677], [0.883, 5.385, 10.898], [5.297, 2.321, 8.61], [10.45, 8.149, 7.354], [1.056, 3.74, 7.925], [5.298, 8.334, 11.791], [9.045, 8.014, 8.183], [8.076, 9.159, 7.605], [2.081, 5.65, 23.796], [7.293, 9.796, 18.287], [9.076, 5.65, 23.793], [8.195, 8.857, 15.317], [4.121, 7.512, 19.356], [3.732, 5.538, 19.432], [8.311, 7.408, 16.74], [7.418, 0.616, 19.761], [9.07, 2.841, 23.852], [2.075, 0.4, 23.802], [0.328, 1.692, 23.43], [0.332, 0.438, 21.846], [9.508, 5.687, 16.771], [9.083, 9.529, 22.333], [9.081, 0.402, 23.804], [0.327, 3.165, 22.044], [3.829, 6.94, 23.428], [9.775, 10.309, 14.434], [0.44, 9.182, 18.571], [5.578, 8.09, 23.855], [8.97, 8.527, 18.466], [5.574, 0.4, 23.789], [2.36, 8.445, 18.556], [7.336, 0.433, 21.846], [2.079, 4.278, 22.325], [9.002, 4.568, 20.26], [2.104, 4.334, 20.161], [3.971, 9.772, 18.154], [7.329, 5.517, 19.651], [5.543, 9.862, 20.209], [9.074, 4.276, 22.326], [7.314, 5.686, 21.846], [0.352, 5.396, 19.754], [3.78, 0.613, 19.663], [9.641, 6.642, 18.742], [5.572, 4.28, 22.329], [2.081, 2.842, 23.853], [0.373, 6.728, 15.75], [2.079, 8.092, 23.854], [9.53, 1.96, 15.925], [2.27, 9.757, 20.186], [5.551, 4.681, 20.1], [7.333, 8.411, 22.043], [9.036, 9.63, 20.23], [5.574, 5.648, 23.807], [0.587, 1.28, 17.778], [3.816, 0.431, 21.841], [0.272, 4.439, 17.97], [5.579, 9.522, 22.325], [5.571, 2.84, 23.853], [9.302, 9.757, 16.758], [3.83, 8.407, 22.036], [1.401, 3.285, 15.91], [3.824, 1.691, 23.422], [1.827, 2.995, 17.994], [3.826, 3.154, 22.028], [5.468, 3.459, 16.767], [7.328, 6.94, 23.43], [0.332, 8.411, 22.033], [0.333, 5.688, 21.841], [7.321, 3.16, 22.034], [0.307, 0.518, 19.66], [0.331, 6.944, 23.424], [2.08, 9.528, 22.327], [3.833, 5.684, 21.844], [5.67, 8.451, 18.415], [2.679, 7.906, 16.576], [1.824, 6.706, 19.317], [7.324, 1.694, 23.424], [9.084, 8.09, 23.856], [5.855, 1.696, 18.882], [7.715, 4.844, 17.666], [10.095, 0.818, 12.988], [7.012, 10.353, 12.1], [6.036, 8.639, 16.333], [9.561, 4.418, 15.244], [2.271, 5.508, 15.809], [1.989, 1.743, 19.756], [9.1, 1.598, 19.642], [8.992, 7.555, 14.151], [3.082, 4.644, 17.76], [6.736, 9.917, 14.241], [5.576, 0.995, 16.242], [1.26, 5.791, 13.545], [7.21, 7.463, 19.381], [5.405, 9.984, 15.417], [3.625, 1.915, 17.871], [6.478, 5.265, 15.012], [6.131, 6.047, 12.571], [2.388, 9.095, 15.313], [1.518, 8.463, 13.967], [6.22, 5.01, 16.737], [0.229, 7.25, 13.933], [10.442, 0.498, 16.224]]}, "structure_after_r2SCAN": {"cell_angstrom": [10.5, 10.5, 29.0], "elements": "Si Si O O O Si O Si Si O O Si O O Si O O O O O O Si O O Si Si Si Si O O O Si O O O O Si O Si O O O O O Si O O O Si O O Si O Si O O Si O O O Si O Si O O O O O Si O Si O O O O Hf O Hf O Hf O O Hf O Hf Hf O O Hf O O O Hf O Hf O Hf O O O Hf O Hf O Hf Hf O Hf O O O O O O O O O O O O Hf O O O O Hf Hf O O Hf O O O Hf Hf Hf O Hf O O Hf O O O Ge Ca O O Ca O O O O O O O O Ge O O O Ge O Ge Ge Ge", "tags": "0110110001000111101101101011110110011101111111001001001110100000110001002121111122221222211212122111112211122121112121212212121212222122211122111111111111111111111111", "positions_angstrom": [[5.265, 9.789, 6.2], [7.534, 5.792, 9.219], [2.849, 4.268, 12.253], [4.364, 3.748, 6.605], [8.661, 5.476, 10.354], [6.42, 4.688, 13.482], [2.082, 4.79, 7.255], [4.171, 7.804, 8.213], [0.012, 1.104, 6.927], [3.176, 9.597, 11.876], [4.382, 6.175, 7.932], [0.307, 8.926, 5.935], [2.952, 1.602, 7.41], [1.142, 0.73, 12.015], [9.403, 8.413, 11.367], [0.19, 2.394, 13.659], [7.739, 4.012, 12.842], [5.263, 8.869, 7.577], [8.459, 1.531, 12.548], [9.374, 9.97, 11.776], [6.665, 4.502, 8.725], [3.735, 8.208, 11.327], [1.793, 2.935, 9.139], [0.81, 10.486, 6.038], [5.194, 1.999, 17.391], [8.231, 9.89, 6.172], [1.969, 5.611, 12.088], [6.479, 7.188, 11.551], [5.178, 3.64, 13.28], [3.923, 9.668, 14.607], [0.596, 0.721, 8.425], [10.471, 3.052, 15.132], [9.674, 3.302, 11.076], [3.448, 6.298, 5.564], [4.139, 8.991, 5.274], [7.808, 8.066, 11.775], [2.646, 0.588, 11.552], [7.135, 2.606, 10.596], [2.056, 1.378, 8.743], [2.978, 6.862, 11.781], [9.399, 8.244, 9.74], [5.405, 6.167, 17.679], [6.458, 6.744, 9.989], [1.633, 0.026, 15.858], [10.085, 4.662, 10.305], [3.708, 1.748, 12.081], [1.498, 8.148, 5.144], [10.365, 4.466, 8.732], [8.268, 2.923, 11.779], [6.758, 9.815, 5.513], [2.825, 8.132, 7.355], [6.0, 3.326, 9.652], [8.307, 6.558, 8.024], [2.994, 7.885, 5.747], [3.851, 8.161, 9.721], [2.804, 0.629, 9.922], [4.122, 3.329, 12.071], [8.932, 0.849, 6.564], [10.494, 7.514, 12.087], [9.318, 9.075, 5.246], [3.603, 5.219, 6.825], [0.397, 2.699, 6.816], [4.455, 2.186, 7.211], [5.073, 0.924, 6.374], [4.842, 3.792, 10.676], [0.903, 5.34, 10.904], [5.297, 2.321, 8.61], [10.45, 8.149, 7.354], [1.056, 3.74, 7.925], [5.309, 8.287, 11.804], [9.045, 8.014, 8.183], [8.076, 9.159, 7.605], [2.089, 5.614, 23.773], [7.301, 9.753, 18.259], [9.085, 5.614, 23.769], [8.218, 8.84, 15.308], [4.132, 7.478, 19.34], [3.74, 5.507, 19.424], [8.338, 7.389, 16.722], [7.426, 0.57, 19.735], [9.078, 2.805, 23.829], [2.084, 0.364, 23.779], [0.336, 1.656, 23.407], [0.34, 0.402, 21.823], [9.529, 5.659, 16.764], [9.091, 9.493, 22.309], [9.09, 0.365, 23.781], [0.335, 3.128, 22.021], [3.837, 6.904, 23.405], [9.801, 10.298, 14.424], [0.456, 9.139, 18.555], [5.586, 8.054, 23.832], [8.984, 8.496, 18.446], [5.582, 0.364, 23.765], [2.374, 8.409, 18.544], [7.344, 0.397, 21.823], [2.088, 4.242, 22.302], [9.018, 4.528, 20.24], [2.106, 4.288, 20.128], [3.982, 9.741, 18.13], [7.351, 5.487, 19.647], [5.553, 9.822, 20.184], [9.082, 4.239, 22.303], [7.323, 5.65, 21.823], [0.363, 5.365, 19.733], [3.796, 0.575, 19.64], [9.643, 6.608, 18.74], [5.58, 4.244, 22.306], [2.089, 2.806, 23.83], [0.398, 6.712, 15.754], [2.087, 8.056, 23.831], [9.558, 1.956, 15.919], [2.287, 9.716, 20.162], [5.57, 4.651, 20.074], [7.341, 8.374, 22.02], [9.04, 9.593, 20.207], [5.582, 5.612, 23.784], [0.615, 1.246, 17.764], [3.825, 0.395, 21.818], [0.297, 4.421, 17.948], [5.588, 9.485, 22.302], [5.579, 2.804, 23.83], [9.32, 9.746, 16.748], [3.838, 8.37, 22.012], [1.43, 3.266, 15.898], [3.832, 1.655, 23.399], [1.852, 2.964, 17.997], [3.834, 3.118, 22.004], [5.495, 3.425, 16.738], [7.336, 6.903, 23.407], [0.34, 8.374, 22.01], [0.341, 5.651, 21.818], [7.329, 3.124, 22.01], [0.318, 0.476, 19.637], [0.34, 6.908, 23.401], [2.088, 9.492, 22.304], [3.841, 5.647, 21.821], [5.681, 8.412, 18.393], [2.705, 7.891, 16.556], [1.842, 6.665, 19.292], [7.332, 1.658, 23.401], [9.092, 8.054, 23.833], [5.869, 1.655, 18.853], [7.733, 4.818, 17.648], [10.13, 0.795, 12.983], [7.069, 10.305, 12.093], [6.053, 8.6, 16.305], [9.6, 4.41, 15.22], [2.313, 5.49, 15.825], [2.004, 1.699, 19.748], [9.108, 1.545, 19.593], [9.024, 7.544, 14.137], [3.114, 4.606, 17.752], [6.759, 9.904, 14.223], [5.586, 0.965, 16.216], [1.284, 5.766, 13.547], [7.219, 7.423, 19.356], [5.428, 9.951, 15.398], [3.64, 1.886, 17.85], [6.517, 5.229, 15.001], [6.17, 5.998, 12.559], [2.408, 9.086, 15.3], [1.554, 8.435, 13.952], [6.236, 4.978, 16.728], [0.26, 7.227, 13.941], [10.461, 0.486, 16.214]]}, "run_times": ["melt and quench of 2 cells with the learned potential PET-MAD, 64 runs (166 atoms): 2,285 to 4,811 s each on 4 vCPUs (AMD EPYC, Intel Xeon).", "r²SCAN relaxation, 128 runs (166 atoms): 95 to 694 s each on 16 vCPUs (AMD EPYC, Intel Xeon).", "HSE06 single point, 4 runs (166 atoms): 393 to 558 s each on 16 vCPUs (AMD EPYC)."]}